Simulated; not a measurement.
{"formula": "InSbTe2", "space_group": "P4/mmm", "property": "relaxed structure and formation energy", "method": {"name": "r²SCAN+rVV10", "program": "dft"}, "notes": ["The values with spin–orbit coupling rest on a further run, with no atom moved. All the others leave it out.", "The hull is built from a list of measured and predicted phases of these elements, in the same method. Most of those were relaxed by a learned potential and then loosely by DFT, which in a few left the potential's cell as it was.", "The states at the Fermi level are averaged over about 0.1 eV.", "A label such as Te1 counts that element's sites, in the structure's order.", "The formation energy is relative to fcc In, rhombohedral Sb and trigonal Te."], "structure": {"cell": {"a": 4.42, "c": 6.217}, "sites": [["In", "1a", 0, 0, 0], ["Sb", "1d", 0.5, 0.5, 0.5], ["Te", "1b", 0, 0, 0.5], ["Te", "1c", 0.5, 0.5, 0]], "relaxed_in": "r²SCAN+rVV10", "before_relaxation": {"source": "a calculated one from the Alexandria database", "space_group": "P4mm", "cell": {"a": 4.504, "c": 6.411}, "sites": [["In", "1a", 0, 0, 0], ["Sb", "1b", 0.5, 0.5, 0.4658], ["Te", "1a", 0, 0, 0.5041], ["Te", "1b", 0.5, 0.5, 0.0181]]}}, "values": {"formation_energy_eV_per_atom": -0.204, "energy_above_hull_meV_per_atom": 86, "cohesive_energy_eV_per_atom": 2.82, "band_gap_eV": 0.0, "states_at_fermi_level_per_eV_per_atom": 0.33, "unenhanced_sommerfeld_coefficient_mJ_per_K2_per_mol_of_atoms": 0.79, "density_g_per_cm3": 6.72, "volume_Å3_per_atom": 30.36, "magnetic_order": "none", "formation_energy_with_spin_orbit_eV_per_atom": -0.199, "band_gap_with_spin_orbit_eV": 0.0, "states_at_fermi_level_with_spin_orbit_per_eV_per_atom": 0.31, "dimensions_of_bonding": 3, "is_polar": false, "nearest_neighbours_Å": {"In–Te": 3.11, "Sb–Te": 3.11}, "neighbours": {"In": "6 Te (2 at 3.11 and 4 at 3.13 Å) [InTe₆ octahedron]", "Sb": "6 Te (2 at 3.11 and 4 at 3.13 Å) [SbTe₆ octahedron]", "Te1": "2 In at 3.11 Å and 4 Sb at 3.13 Å", "Te2": "2 Sb at 3.11 Å and 4 In at 3.13 Å"}, "lowest_mixture_of_other_formulas": [{"formula": "In2Te3", "space_group": "Cc", "share_of_atoms": 0.625, "formation_energy_eV_per_atom": -0.42, "structure_is_from": "our own calculations"}, {"formula": "Sb8Te9", "space_group": "R-3m", "share_of_atoms": 0.236, "formation_energy_eV_per_atom": -0.115}, {"formula": "Sb", "share_of_atoms": 0.139}], "energy_above_that_mixture_meV_per_atom": 86}, "notes_on_the_results": {"notes": ["DFT reaches this structure both by itself and after a learned potential has taken the relaxation's first steps. No distortion of lower symmetry was looked for, except any that an order of spins or orbitals brings, so the crystal may be unstable against one.", "The crystal's relaxation began in space group P4mm with 4 atoms in the primitive cell, and ended within 0.03 Å of the higher symmetry of space group P4/mmm.", "Through its 6 Te, In shares edges with 4 In and 8 Sb, and corners with 6 In (In–Te–In 180°). Through its 6 Te, Sb shares edges with 8 In and 4 Sb, and corners with 6 Sb (Sb–Te–Sb 180°).", "Another structure of this formula, one built by analogy with a form of TlSbTe₂, in space group R-3m, lies 2 meV per atom above the crystal, which counts as a tie, and its volume is about 3% larger.", "No lower state came from starting with parallel or opposed spins."], "on_the_method": {"known_error": "On compounds with a large volume per atom in our tests, it missed measured formation enthalpies by 0.06 eV per atom and volumes by 1.7% on average. Its competing phases and elements may have used any of our builds. Put on one zero, their energies agreed within 0.13 meV per atom in nine of ten, but about one magnetic run in fifty ended in another state."}}, "run_times": {"relaxation_and_ground_state": ["The learned potential PET-MAD, first guess at the structure, which DFT may not use (4 atoms): 19 s on 4 vCPUs (AMD EPYC).", "r²SCAN+rVV10 single point, 9 runs: from 6 s (4 atoms, 256 k-points, light settings) to 13 s (8 atoms, 128 k-points, spin-polarised, light settings) on 4 vCPUs, summing to 93 s.", "r²SCAN+rVV10 relaxation, 2 runs (4 atoms): 11 s (108 k-points, 6 steps) and 20 s (294 k-points, 8 steps) on 4 vCPUs (AMD EPYC).", "r²SCAN+rVV10 relaxation (4 atoms, 1,694 k-points, 4 steps): 12 s on 16 vCPUs (AMD EPYC).", "r²SCAN+rVV10 single point with band energies (4 atoms, 392 k-points, bands at 186 k-points): 13 s on 4 vCPUs (AMD EPYC).", "r²SCAN+rVV10 single point with density of states (4 atoms, 1,372 k-points): 23 s on 4 vCPUs (AMD EPYC).", "r²SCAN+rVV10+SOC single point with density of states (4 atoms, 1,372 k-points): 21 s on 16 vCPUs (AMD EPYC).", "Together these used 21 vCPU-minutes."]}}